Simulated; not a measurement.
{"formula": "YbAgBi", "space_group": "P6_3mc", "property": "Seebeck coefficient against doping and temperature", "of": {"carriers": "electrons"}, "method": {"name": "Boltzmann equation at a constant relaxation time, on HSE06's bands with spin–orbit coupling, as our own script fitted them to its levels and r²SCAN's", "program": "The DFT code and BoltzTraP2 26.3.1", "known_error": "In our tests on five undoped semimetals at 300 K, it had the wrong sign in two, and missed the measured coefficients by 8 to 79 μV/K, while it gave another, Fe₂VAl, a false gap of about 1 eV. In later tests with the DFT code on ScAs and WSi₂, whose bands overlap by over 1 eV, it had the right signs, and missed their small coefficients by up to 7 μV/K. Our only test on a doped crystal whose bands overlap by over 0.1 eV in r²SCAN was Cu₃SbSe₄, which is really a semiconductor, and there it missed measured coefficients by up to 370 μV/K."}, "notes": ["BoltzTraP2 interpolated the bands from 639 k-points that symmetry leaves distinct, and misses further points near the edges by about 3 meV.", "Each mass is that of one parabolic band with as many electrons and the same conductivity or Seebeck coefficient. Those are of the electrons alone, and count the undoped crystal's own among them.", "The values without an axis are for grains of all orientations side by side.", "While one sign of carrier conducts, the coefficient depends on how the relaxation time changes with energy, and not on its length. The second set of values has scattering in proportion to the density of states, which in doped crystals missed measurements by more, nearly always falling short, and sometimes had the wrong sign. Among undoped semimetals it had the measured sign in CoSi, NbP, NbAs, TaAs and ScAs, but on r²SCAN's bands not in Fe₂VAl.", "Doping only moves the Fermi level in the static crystal's bands, which is crude at 10²¹ per cm³. Phonon drag and polarons are left out, and whether the crystal can be so doped or so heated isn't calculated.", "The remaining notes are on the crystal's structure and ground state.", "r²SCAN binds trivalent Yb too weakly, by about 0.6 eV for each Yb atom beyond its usual error, and divalent YbCl₂ by 0.4, in our tests against measurement."], "caution": "Some of these results are doubtful; see the notes after them.", "values": {"seebeck_coefficient_microvolt_per_K": null}, "structure": {"cell": {"a": 4.817, "c": 7.593}, "sites": [["Yb", "2a", 0, 0, 0], ["Ag", "2b", "1/3", "2/3", 0.1827], ["Bi", "2b", "1/3", "2/3", 0.7793]], "relaxed_in": "r²SCAN+rVV10", "starting_structure": "a calculated one from the Materials Project"}, "ground_state": {"method": "r²SCAN+rVV10", "program": "dft", "energy_above_hull_meV_per_atom": 16, "magnetic_order": "none"}, "notes_on_the_results": {"notes": ["The fit to HSE06's levels misses by more than our check allows. So the figures are only a guide, and aren't counted as this crystal's values.", "The bands are r²SCAN's, corrected by a fit to HSE06's own levels at 62 k-points. Near the edges the fit misses a point that is left out of it by about 37 meV, on average.", "The bands have an overlap of 0.69 eV, against an overlap of 0.45 eV in r²SCAN with spin–orbit coupling. A narrow gap or an overlap can change much with the method, and these results with it. HSE06 places f bands only roughly, so these results would be unreliable if the narrow f bands of Yb lay near a band edge, which this calculation doesn't tell.", "Within 0.3 eV of their bottom, the conduction bands have minima at M (3 valleys). Near the valence band's top the fit misses one of HSE06's own levels by 88 meV. Near the conduction band's bottom the fit misses one of HSE06's own levels by 29 meV, so a valley there may be only the fit's, and the electrons' masses and coefficients may be well off. Valleys with a barrier of under 15 meV between them count as one.", "If the real crystal has a gap, even HSE06 may leave it too narrow or closed, since the structure was relaxed without one, which can move the bonds that set it.", "The undoped crystal's own electrons and holes change the coefficient by 10 μV/K or more up to 10²⁰ per cm³ at 300 K, up to 10²¹ at 600 K and up to 10²¹ at 900 K, and the second set's often at heavier doping and lower temperature too. Those values hang on the overlap, and on giving electrons and holes the same relaxation time.", "The undoped values hang on the overlap, and the coefficient above all on the assumption that electrons and holes have the same relaxation time. At 300, 600 and 900 K the two sets disagree even in its sign, so the bands alone don't settle it.", "The highest power factor is sought among the dopings of 10¹⁷ to 10²¹ per cm³ that give the coefficient the carriers' own sign, and leave the Fermi level within 0.5 eV of the overlap. At 300, 600 and 900 K it is still rising at one of those limits. At 300, 600 and 900 K its coefficient is under 100 μV/K in size, so the carriers' own conduction of heat would leave a poor thermoelectric.", "The remaining notes are on the crystal's structure and ground state.", "Learned potentials relaxed some other structures of this formula and put them higher, and DFT didn't calculate them, so one may still be lower.", "r²SCAN puts ytterbium's filled 4f states too high, which often closes a gap. In that functional the crystal's electrons nearly fill whole bands, so the real one may well be a semiconductor.", "Spin–orbit coupling takes the ground state's density of states at the Fermi level from 0.18 to 1.06 per eV per atom. So large a change may come from a sharp peak, and is then unreliable."]}, "run_times": {"this_property": ["r²SCAN single point, 2 runs (6 atoms): 6 s (75 k-points) and 17 s (700 k-points) on 4 vCPUs (AMD EPYC).", "r²SCAN single point with band energies, 2 runs (6 atoms, 384 k-points): 10 s (bands at 18 k-points) and 27 s (bands at 138 k-points) on 4 vCPUs (AMD EPYC).", "r²SCAN single point with band energies (6 atoms, 384 k-points, bands at 396 k-points): 16 s on 16 vCPUs (AMD EPYC).", "r²SCAN+SOC single point with band energies, 12 runs (6 atoms, 486 k-points): from 17 s (bands at 8 k-points) to 43 s (bands at 123 k-points) on 16 vCPUs (AMD EPYC), summing to 5.3 min.", "Gaussian-process model of a hybrid's correction to the bands, 5 runs: 2 to 5 s each on 4 vCPUs (AMD EPYC), summing to 16 s.", "HSE06+SOC single point with band energies, 5 runs (6 atoms, 48 k-points, light settings): from 5.3 min (bands at 9 k-points) to 7.7 min (bands at 12 k-points) on 16 vCPUs (AMD EPYC), summing to 32 min.", "BoltzTraP2, band interpolation and Boltzmann transport (6 atoms, 26 bands, 639 irreducible k-points): 37 s on 4 vCPUs (AMD EPYC).", "BoltzTraP2, band interpolation and search for valleys (6 atoms, 26 bands, 639 irreducible k-points): 22 s on 4 vCPUs (AMD EPYC).", "Together these used 10 vCPU-hours."]}}